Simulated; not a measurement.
{"formula": "La2Ni4GaSb3", "space_group": "P-4m2", "property": "surface energy and work function", "of": {"face": "(0 0 1)", "terminations": ["Ni, with GaSb at 1.22 Å beneath it as cut", "La, with Sb at 1.20 Å beneath it as cut"]}, "method": {"name": "r²SCAN on a slab", "program": "dft", "known_error": "In our r²SCAN tests, work functions were 0.2 eV too low on average and up to 0.7 (37 faces of 16 crystals), and five elements' mean surface energies within 21% of measurement; compounds' are untested."}, "notes": ["The slab has no spin, so any moment that Ni would take up at the face is left out.", "The surface stress is rough: in our test on one face of a metal, it went from 0.8 to 1.9 N/m with the mesh and the thickness.", "The cut breaks 21.0 La–Ni (3.37 Å), 10.5 La–Ga (3.37 Å), 10.5 La–Sb (3.37 Å) and 5.2 Ni–Sb (2.54 Å) bonds per nm², for the two new faces together.", "The slab's two sides differ, so its energy and stress are their means, and any pair of numbers is in the order of the terminations.", "The slab is bare and stoichiometric. A learned potential (PET-OMat) chose its cut and starting positions, from which r²SCAN relaxed it, with its middle held. A reconstruction may have been missed, and no other thickness was tried.", "The values leave out spin–orbit coupling."], "structure": {"cell": {"a": 4.367, "c": 10.151}, "sites": [["La", "2g", 0, 0.5, 0.2478], ["Ni", "1a", 0, 0, 0], ["Ni", "1b", 0.5, 0.5, 0], ["Ni", "2g", 0, 0.5, 0.6204], ["Ga", "1c", 0.5, 0.5, 0.5], ["Sb", "1d", 0, 0, 0.5], ["Sb", "2g", 0, 0.5, 0.8705]], "relaxed_in": "r²SCAN", "starting_structure": "a calculated one from the Alexandria database", "slab": {"atoms": 20, "thickness_A": 20.3, "surface_cell": {"a": 4.37, "b": 4.37, "gamma": 90.0}}}, "values": {"mean_surface_energy_J_per_m2": 1.32, "work_function_eV": [4.33, 2.12], "mean_tensile_surface_stress_averaged_over_directions_N_per_m": -0.7, "outer_atoms_move_out_from_slab_middle_A": [{"Ni": -0.16}, {"La": -0.4}]}, "ground_state": {"method": "r²SCAN", "program": "dft", "energy_above_hull_meV_per_atom": 26, "magnetic_order": "none"}, "notes_on_the_results": {"notes": ["Another cut of this face gives 1.44 J/m², as the mean of its two sides."]}, "run_times": {"this_property": ["The learned potential PET-OMat, first guess at the structure, which DFT may not use (10 atoms): 17 s on 4 vCPUs (AMD EPYC).", "The learned potential PET-OMat, screening and relaxations of candidate slabs, 3 runs (at most 112 atoms): from 27 s (1 face) to 5.8 min (13 faces) on 16 vCPUs (AMD EPYC), summing to 6.9 min.", "r²SCAN relaxation in a fixed cell, 4 runs (cell with vacuum): from 2.0 min (20 atoms, 81 k-points, 4 steps) to 10 min (40 atoms, 45 k-points, 6 steps) on 16 vCPUs, summing to 28 min.", "r²SCAN single point, 8 runs: from 22 s (10 atoms, 1,183 k-points) to 4.6 min (40 atoms, 91 k-points, cell with vacuum) on 16 vCPUs, summing to 16 min.", "Together these used 13 vCPU-hours.", "These runs were for 4 cuts of its faces together."]}}